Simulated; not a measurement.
{"material": "amorphous SiO₂/largely crystalline HfO₂ with an oxide layer of 50% Ge and 50% Rb, at 3.6×10¹⁴ cations/cm²", "family": "thinner and thicker dipole layers between amorphous silica and largely crystalline hafnia", "design": {"dopant": "Rb", "codopant": "Ge", "share": 50, "cations": 4}, "added_cations_1e14_per_cm2": {"Ge": 1.81, "Rb": 1.81}, "method": "Learned potentials made this structure. NEP89 quenched the two films, and PET-MAD relaxed them, and then, with every mass set to 25 u, melted the middle of the stack at 5000 K, held it at 3200 K for 4.5 ps, cooled it to 1400 K in 9 ps and then to 100 K, and relaxed it. r²SCAN at 500 eV (PAW, Γ point, dipole correction) then relaxed it for up to 12 steps, towards 0.12 eV/Å. Atoms tagged 0 stayed where the potentials put them, and those tagged 2 moved as one body. The undoped stacks' and crystalline oxides' values were calculated beforehand in the DFT code, with the same PAW files. A threshold shift is the vacuum step of a blank, which is the same stack with a layer of HfO₂, less this stack's. The blank's layer has as many cations as this one. What HSE06 adds to the blank is taken from a blank with eight. No cell was tested for whether bonds still join the silica to the hafnia.", "check_against_measurements": "At this dose the method failed its check. With La, Al and Y, mean shifts from the blank were 0.165 V off, where predicting no shift gives 0.166, though the three came out in the measured order. From the stack with no layer, which wasn't the check's zero, they were 0.05 V off. The measured values were interpolated or scaled from other doses, and the other elements and quantities are unchecked at this one. No measured shift was compared for Ge. No measured shift was compared for Rb.", "limits": "There is no silicon channel, gate metal or fixed charge, and the layer was put at the interface by hand. The potentials have no explicit long-range electrostatics. PET-MAD's energies favour large dipoles more than r²SCAN's do, so it probably exaggerates differences between layers. The slab's free faces can set its gap. The melt's height is fixed by an assumed volume for each oxide, which the added thickness mostly repeats.", "note": "This is one small glass. Its step scatters from glass to glass by 0.6 to 1.2 V, depending on the layer, so only the mean of many is a prediction. A state's shares are as the DFT code divides it among the atoms, and another division would give other shares.", "zero_of_the_shifts": "The blank only adds HfO₂ to HfO₂, which should shift nothing, yet its vacuum step lies 0.21 ± 0.05 V from that of the stack with no layer, for an unknown cause. So the zero of these shifts is unsure by about that much, and those from the blank were mostly more negative than the measured ones.", "threshold_shift_of_all_cells_V": {"mean": -0.811, "standard_error": 0.086, "cells": 125, "mean_from_the_stack_with_no_layer": -0.596}, "left_out_of_the_mean_because": "the gap was under 0.2 eV", "r2SCAN": {"vacuum_step_hafnia_less_silica_eV": 0.278, "slab_gap_eV": 0.029, "highest_filled_state_shares": {"O": 0.95, "Si": 0.0, "Hf": 0.04, "Ge": 0.01, "Rb": 0.0}, "lowest_empty_state_shares": {"O": 0.46, "Si": 0.04, "Hf": 0.0, "Ge": 0.5, "Rb": 0.0}, "threshold_shift_V": -2.358, "largest_force_left_eV_per_angstrom": 0.103, "dopants": {"Ge": {"effective_coordination_number": 3.47, "oxygen_bond_angstrom": 1.741, "share_of_its_oxygens_on_Si": 0.83, "share_of_its_oxygens_on_Hf": 0.0}, "Rb": {"effective_coordination_number": 7.4, "oxygen_bond_angstrom": 3.043, "share_of_its_oxygens_on_Si": 0.71, "share_of_its_oxygens_on_Hf": 0.57}}, "Si_O_Si_bridges": 43, "oxygens_on_one_Si": 10, "O_O_bonds": 0}, "structure_from_the_learned_potentials": {"cell_angstrom": [10.5, 10.5, 28.0], "elements": "O O O O O Si O Si O O O O Si O Si O Si O Si O O O O Si O Si Si Si O Si O O O Si O Si Si O Si Si O O Si O O Si O Si O O O O O O O Si Si O O O O Si O O O O O O Si O O Si O Hf O O O O Hf Hf O O Hf O O Hf O O Hf O Hf O O O O O Hf O Hf O O O O O O O Hf O O O Hf Hf Hf O O Hf O Hf Hf O O O Hf Hf Hf O O O O O O Hf Hf Hf O O Hf O O O O O O Hf Ge O O O Rb O Ge Rb O", "tags": "000101110101011001100000000101101110000000101101110011000101111110111101122221211211221121212222121122221221211221121212221111222112111211111212111111111", "positions_angstrom": [[1.98, 3.914, 8.02], [7.871, 2.614, 8.138], [5.545, 5.747, 6.642], [4.374, 7.815, 10.034], [4.013, 0.08, 6.062], [2.636, 1.788, 14.409], [4.908, 4.847, 11.039], [0.335, 4.725, 11.736], [9.98, 6.447, 5.26], [9.458, 5.166, 12.46], [4.756, 4.007, 8.41], [6.182, 10.243, 15.864], [0.583, 4.335, 8.75], [6.656, 9.024, 10.548], [3.327, 10.426, 12.215], [0.914, 9.46, 9.0], [7.845, 2.907, 6.523], [2.304, 3.369, 14.26], [1.892, 0.138, 9.556], [8.814, 4.104, 6.002], [8.344, 1.584, 5.688], [6.611, 7.559, 8.319], [1.002, 4.284, 5.606], [5.262, 9.753, 6.678], [1.362, 9.98, 6.486], [8.335, 0.04, 6.21], [10.143, 5.045, 6.101], [10.207, 2.213, 10.381], [5.351, 8.254, 6.054], [5.304, 4.648, 12.647], [0.191, 3.094, 11.655], [2.798, 0.661, 8.314], [8.143, 7.291, 12.412], [7.259, 0.073, 14.717], [2.398, 1.023, 12.957], [9.176, 7.733, 5.899], [5.084, 4.227, 6.84], [10.095, 8.07, 7.195], [2.203, 3.553, 6.432], [0.196, 9.522, 7.551], [6.27, 3.27, 6.272], [4.989, 9.603, 8.265], [5.317, 1.628, 13.44], [9.394, 0.018, 7.465], [8.701, 0.368, 15.361], [5.557, 3.98, 9.833], [2.123, 1.965, 6.127], [2.507, 4.963, 13.956], [7.344, 9.525, 13.471], [5.385, 7.528, 12.611], [6.756, 10.362, 6.549], [8.835, 9.25, 5.281], [4.087, 5.244, 13.548], [4.87, 0.412, 12.443], [10.26, 2.956, 8.922], [2.582, 0.539, 6.714], [6.294, 7.138, 6.772], [3.012, 10.352, 10.64], [7.734, 7.048, 6.091], [5.194, 3.048, 12.736], [7.184, 4.358, 9.831], [8.227, 5.918, 13.289], [6.806, 5.086, 13.065], [1.602, 5.205, 12.595], [0.768, 1.036, 10.299], [10.331, 5.324, 7.703], [5.943, 2.362, 10.048], [0.638, 5.125, 10.174], [7.504, 2.73, 9.679], [6.815, 1.476, 13.968], [3.7, 4.014, 6.024], [5.667, 8.511, 9.325], [7.061, 1.968, 17.142], [1.789, 7.198, 21.212], [5.286, 0.515, 22.74], [0.038, 0.829, 20.913], [5.285, 3.322, 22.678], [8.732, 4.724, 18.65], [8.789, 1.948, 21.207], [5.158, 0.902, 17.227], [0.112, 10.185, 17.164], [1.786, 0.516, 22.735], [3.545, 3.578, 18.596], [3.653, 4.924, 17.034], [5.29, 8.576, 22.686], [5.29, 7.199, 21.216], [0.009, 4.92, 16.902], [3.062, 8.899, 12.692], [3.539, 9.864, 22.311], [1.784, 4.716, 18.715], [0.04, 9.866, 22.309], [6.91, 4.867, 16.949], [3.538, 0.83, 20.92], [8.789, 5.763, 22.737], [5.284, 5.762, 22.74], [7.042, 8.607, 20.735], [1.787, 0.89, 17.462], [0.038, 6.082, 20.918], [8.934, 0.955, 17.324], [5.289, 7.393, 19.103], [1.787, 5.762, 22.733], [3.538, 6.082, 20.917], [1.785, 3.323, 22.672], [7.038, 6.083, 20.924], [3.581, 7.405, 17.118], [3.532, 3.352, 20.722], [0.036, 4.612, 22.302], [0.013, 7.42, 16.998], [0.038, 8.603, 20.732], [8.61, 6.004, 14.852], [0.006, 3.657, 18.567], [3.534, 4.612, 22.304], [5.287, 1.948, 21.211], [8.786, 2.212, 19.085], [0.004, 2.229, 17.155], [7.04, 9.865, 22.316], [5.28, 2.161, 19.036], [1.787, 1.947, 21.204], [7.043, 8.625, 18.633], [1.792, 8.574, 22.681], [8.787, 3.324, 22.676], [0.033, 3.353, 20.719], [1.817, 6.1, 17.167], [5.284, 6.083, 17.476], [0.056, 8.713, 18.559], [8.559, 9.927, 18.55], [7.036, 3.356, 20.725], [7.038, 0.833, 20.926], [8.79, 8.575, 22.689], [3.516, 2.193, 17.166], [4.259, 1.603, 14.694], [7.036, 4.613, 22.308], [7.027, 3.498, 18.541], [3.524, 8.802, 18.549], [8.805, 7.411, 19.044], [8.793, 0.516, 22.737], [8.752, 6.071, 17.022], [1.773, 2.208, 19.09], [5.316, 4.702, 18.945], [7.006, 7.402, 17.065], [1.805, 9.9, 18.933], [3.547, 8.606, 20.73], [1.758, 7.404, 18.989], [8.79, 7.202, 21.217], [6.829, 8.429, 12.226], [3.456, 10.202, 17.069], [1.658, 1.057, 15.397], [5.44, 9.913, 18.589], [0.475, 8.909, 14.587], [1.978, 5.926, 15.099], [3.812, 7.483, 11.744], [9.705, 3.07, 14.596], [8.609, 1.946, 10.574]]}, "structure_after_r2SCAN": {"cell_angstrom": [10.5, 10.5, 28.0], "elements": "O O O O O Si O Si O O O O Si O Si O Si O Si O O O O Si O Si Si Si O Si O O O Si O Si Si O Si Si O O Si O O Si O Si O O O O O O O Si Si O O O O Si O O O O O O Si O O Si O Hf O O O O Hf Hf O O Hf O O Hf O O Hf O Hf O O O O O Hf O Hf O O O O O O O Hf O O O Hf Hf Hf O O Hf O Hf Hf O O O Hf Hf Hf O O O O O O Hf Hf Hf O O Hf O O O O O O Hf Ge O O O Rb O Ge Rb O", "tags": "000101110101011001100000000101101110000000101101110011000101111110111101122221211211221121212222121122221221211221121212221111222112111211111212111111111", "positions_angstrom": [[1.98, 3.914, 8.02], [7.871, 2.614, 8.138], [5.545, 5.747, 6.642], [4.418, 7.729, 10.046], [4.013, 0.08, 6.062], [2.604, 1.645, 14.328], [4.873, 4.803, 11.006], [0.344, 4.668, 11.705], [9.98, 6.447, 5.26], [9.444, 5.018, 12.41], [4.756, 4.007, 8.41], [6.099, 9.996, 15.528], [0.583, 4.335, 8.75], [6.678, 8.985, 10.509], [3.326, 10.321, 12.149], [0.914, 9.46, 9.0], [7.845, 2.907, 6.523], [2.324, 3.236, 14.12], [1.9, 0.119, 9.543], [8.814, 4.104, 6.002], [8.344, 1.584, 5.688], [6.611, 7.559, 8.319], [1.002, 4.284, 5.606], [5.262, 9.753, 6.678], [1.362, 9.98, 6.486], [8.335, 0.04, 6.21], [10.143, 5.045, 6.101], [10.227, 2.188, 10.363], [5.351, 8.254, 6.054], [5.267, 4.526, 12.602], [0.264, 3.042, 11.621], [2.798, 0.661, 8.314], [8.195, 7.13, 12.318], [7.27, -0.023, 14.559], [2.384, 0.898, 12.846], [9.176, 7.733, 5.899], [5.084, 4.227, 6.84], [10.095, 8.07, 7.195], [2.203, 3.553, 6.432], [0.196, 9.522, 7.551], [6.27, 3.27, 6.272], [4.989, 9.603, 8.265], [5.29, 1.512, 13.369], [9.394, 0.018, 7.465], [8.696, 0.206, 15.227], [5.564, 3.945, 9.817], [2.123, 1.965, 6.127], [2.482, 4.843, 13.885], [7.571, 9.547, 13.231], [5.536, 7.554, 12.69], [6.756, 10.362, 6.549], [8.835, 9.25, 5.281], [4.052, 5.239, 13.436], [4.874, 0.261, 12.375], [10.26, 2.956, 8.922], [2.582, 0.539, 6.714], [6.294, 7.138, 6.772], [3.026, 10.212, 10.581], [7.734, 7.048, 6.091], [5.094, 2.938, 12.672], [7.183, 4.338, 9.84], [8.215, 5.758, 13.236], [6.768, 4.975, 12.965], [1.638, 5.17, 12.504], [0.796, 1.018, 10.287], [10.331, 5.324, 7.703], [5.952, 2.332, 10.03], [0.622, 5.128, 10.159], [7.519, 2.712, 9.681], [6.806, 1.399, 13.842], [3.7, 4.014, 6.024], [5.687, 8.508, 9.298], [7.005, 1.552, 17.014], [1.725, 6.739, 21.064], [5.222, 0.056, 22.591], [-0.026, 0.369, 20.765], [5.221, 2.863, 22.529], [8.669, 4.295, 18.558], [8.725, 1.489, 21.059], [5.102, 0.516, 17.073], [0.061, 9.812, 16.997], [1.722, 0.056, 22.586], [3.48, 3.171, 18.468], [3.572, 4.529, 16.876], [5.226, 8.116, 22.538], [5.226, 6.74, 21.068], [-0.055, 4.555, 16.806], [3.061, 8.734, 12.594], [3.475, 9.404, 22.163], [1.731, 4.311, 18.606], [-0.024, 9.406, 22.161], [6.878, 4.464, 16.821], [3.474, 0.37, 20.771], [8.725, 5.303, 22.589], [5.22, 5.302, 22.591], [6.978, 8.148, 20.586], [1.732, 0.507, 17.313], [-0.026, 5.622, 20.769], [8.896, 0.577, 17.24], [5.23, 6.973, 18.955], [1.723, 5.302, 22.584], [3.474, 5.623, 20.769], [1.721, 2.863, 22.524], [6.974, 5.624, 20.776], [3.537, 7.011, 16.983], [3.468, 2.892, 20.574], [-0.028, 4.152, 22.154], [-0.034, 7.059, 16.882], [-0.026, 8.143, 20.583], [8.57, 5.824, 14.778], [-0.042, 3.254, 18.462], [3.47, 4.153, 22.155], [5.223, 1.488, 21.062], [8.725, 1.782, 18.945], [-0.052, 1.855, 17.033], [6.976, 9.406, 22.167], [5.211, 1.727, 18.875], [1.723, 1.488, 21.055], [6.978, 8.201, 18.513], [1.728, 8.114, 22.533], [8.723, 2.864, 22.528], [-0.031, 2.894, 20.57], [1.734, 5.734, 17.107], [5.231, 5.67, 17.336], [-0.001, 8.342, 18.424], [8.523, 9.476, 18.388], [6.972, 2.897, 20.576], [6.974, 0.374, 20.778], [8.726, 8.115, 22.541], [3.464, 1.808, 17.012], [4.223, 1.445, 14.594], [6.972, 4.153, 22.16], [6.961, 3.078, 18.414], [3.475, 8.4, 18.409], [8.739, 6.951, 18.862], [8.729, 0.057, 22.588], [8.688, 5.712, 17.018], [1.724, 1.787, 18.936], [5.251, 4.277, 18.786], [6.92, 7.011, 16.924], [1.751, 9.496, 18.767], [3.483, 8.146, 20.581], [1.708, 6.997, 18.844], [8.726, 6.742, 21.069], [7.008, 8.37, 12.142], [3.397, 9.809, 16.899], [1.607, 0.861, 15.243], [5.409, 9.492, 18.362], [0.257, 8.575, 14.507], [1.902, 5.758, 15.018], [4.087, 7.571, 11.77], [9.704, 2.845, 14.548], [8.627, 1.923, 10.567]]}, "run_times": ["melt and quench of 2 cells with the learned potential PET-MAD, 64 runs (153 atoms): 1,929 to 5,661 s each on 4 vCPUs (AMD EPYC, Intel Xeon).", "r²SCAN relaxation, 128 runs (153 atoms): 96 to 841 s each on 16 vCPUs (AMD EPYC, Intel Xeon).", "HSE06 single point, 4 runs (153 atoms): 446 to 728 s each on 16 vCPUs (AMD EPYC, Intel Xeon)."]}